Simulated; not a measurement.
{"formula": "Fe2TiO4", "space_group": "C2/c", "property": "band gap", "method": {"name": "HSE06, without phonons or spin–orbit coupling", "program": "dft", "known_error": "In our tests on 44 magnetic insulators of 3d metals, HSE06 missed the measured gap, mostly an edge of absorption, by 0.7 eV on average, and was usually too wide."}, "notes": ["The least direct gap is taken within one spin.", "Coordinates of k are in the reciprocal axes of the conventional cell.", "The remaining notes are on the crystal's structure and ground state.", "r²SCAN+U can choose the wrong magnetic order, or give one to a crystal that really has none."], "caution": "The crystal's structure or ground state is in some doubt; see the notes after the results.", "values": {"band_gap_eV": 1.84, "gap_type": "indirect", "valence_top_at": "zone-boundary point k = (0.5, 0.5, −0.5)", "conduction_bottom_at": "Γ", "least_direct_gap_eV": 1.97, "least_direct_gap_at": "Γ", "sizes_of_the_largest_moments_within_atomic_spheres_μB": {"Fe": 3.45}}, "measured": ["Measured on Fe2TiO4 (Fd-3m): band gap 2.12 eV.", "Measured on Fe2TiO4 (Fd-3m): band gap 2.2 eV.", "Measured on Fe2TiO4 (phase not stated): ordered moment 4.2 μB (for Fe, 4.2 K)."], "structure": {"cell": {"a": 10.361, "b": 6.146, "c": 10.282, "beta": 106.91}, "sites": [["Fe", "4a", 0, 0, 0], ["Fe", "4c", 0.25, 0.25, 0], ["Fe", "8f", 0.1842, 0.2514, 0.3078], ["Ti", "4b", 0, 0.5, 0], ["Ti", "4e", 0, 0.7635, 0.25], ["O", "8f", 0.1083, 0.2592, 0.1032], ["O", "8f", 0.1094, 0.4828, 0.8736], ["O", "8f", 0.1114, 0.2752, 0.6215], ["O", "8f", 0.1178, 0.0326, 0.8598]], "relaxed_in": "r²SCAN+U (U = 2.5 eV on Fe and 1.4 eV on Ti)", "starting_structure": "a calculated one from the Materials Project"}, "ground_state": {"method": "r²SCAN+U", "program": "dft", "energy_above_hull_meV_per_atom": 9, "band_gap_eV": 1.3, "magnetic_order": "ferrimagnetic"}, "notes_on_the_results": {"notes": ["Both edges belong to the spin of the negative moments.", "The remaining notes are on the crystal's structure and ground state.", "The lowest calculated mixture of competing phases rests on the fitted energy of Fe, with which that metal's compounds are usually off by 0.1 eV for each of its atoms, and seldom by over 0.3. Alloys and other metal-rich compounds of Fe are left out in r²SCAN+U, and one of them might lower the mixture."]}, "run_times": {"this_property": ["HSE06 single point with band energies (28 atoms, 24 k-points, bands at 3 k-points, spin-polarised): 2.7 min on 16 vCPUs (AMD EPYC)."]}}